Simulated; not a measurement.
{"series": "Capture at the (-1/-2) level of P on a cation's site, in several hosts", "what_changes": "the host", "about": "These values are gathered from the members' own records, and the series may have further members that aren't given here. A pair of members is compared in the methods that have both. The methods disagree on it if two put it in opposite orders, each by more than any stated margin, and it's otherwise too close to tell if one is within that margin. Signs are counted likewise. A percentage is null where the mean size is within the margin. Agreement between methods doesn't show that they're right.", "quantities": [{"quantity": "the level above the valence band, in eV", "methods_and_checks": ["DFT, in supercells of 120 to 224 sites, with the screened hybrid HSE06, r²SCAN with 1/ε∞ of exact exchange (DD-r²SCAN), the middle-range hybrid HISS and plain r²SCAN. Each has its own band edges and its own curves, along the line between the two charges' minima. A small v is a vacancy. HSE06's levels passed their lab check, missing 55 measured ones, mostly in Si, Ge and GaN, by 0.13 eV on average (10% of the gap), while HISS's and r²SCAN's failed it. HSE06's differences within a host missed by 0.14 eV, nearly their own mean size, its only three in oxides were about 0.4 eV too shallow, and no gate oxide or silicon nitride was checked."], "members": [{"member": "P_Al in wurtzite AlN", "note": "-1 is never the stable charge.", "HSE06": 4.51, "DD-r²SCAN": 5.07, "HISS": 5.01, "r²SCAN": 4.0}, {"member": "P_Si in β-Si₃N₄", "note": "-2 is never the stable charge. Its own record has further notes. In P_Si(-1), P has left its site. In P_Si(-2), P has left its site.", "HSE06": 5.27, "DD-r²SCAN": 5.77, "HISS": 5.85, "r²SCAN": 4.53}, {"member": "P_Si in orthorhombic Si₂N₂O", "note": "-2 is never the stable charge. Its own record has further notes. In P_Si(-1), P has left its site. In P_Si(-2), P has left its site.", "HSE06": 6.34, "DD-r²SCAN": 7.16, "HISS": 6.93, "r²SCAN": 5.56}, {"member": "P_Si in hafnon, HfSiO₄", "note": "-2 is never the stable charge. Its own record has further notes. In P_Si(-1), P has left its site. It's outside the gap in r²SCAN.", "HSE06": 7.19, "DD-r²SCAN": 8.0, "HISS": 8.05, "r²SCAN": 6.2}, {"member": "P_Al in α-Al₂O₃", "HSE06": 6.15, "DD-r²SCAN": 7.32, "HISS": 6.85, "r²SCAN": 5.45}], "agreement": {"margin": 0.03, "all methods": {"on_each_member's_sign": {"agree": 5, "disagree": 0}, "on_each_pair's_order": {"agree": 9, "disagree": 1}}, "DD-r²SCAN against HSE06": {"on_each_member's_sign": {"agree": 5, "disagree": 0}, "on_each_pair's_order": {"agree": 9, "disagree": 1}, "mean_difference": 0.772, "mean_absolute_difference_as_percent_of_the_mean_size": 13.1, "mean_absolute_difference_in_changes_between_members_as_percent_of_their_mean_size": 24.9}, "HISS against HSE06": {"on_each_member's_sign": {"agree": 5, "disagree": 0}, "on_each_pair's_order": {"agree": 10, "disagree": 0}, "mean_difference": 0.646, "mean_absolute_difference_as_percent_of_the_mean_size": 11.0, "mean_absolute_difference_in_changes_between_members_as_percent_of_their_mean_size": 13.1}, "r²SCAN against HSE06": {"on_each_member's_sign": {"agree": 5, "disagree": 0}, "on_each_pair's_order": {"agree": 10, "disagree": 0}, "mean_difference": -0.744, "mean_absolute_difference_as_percent_of_the_mean_size": 12.6, "mean_absolute_difference_in_changes_between_members_as_percent_of_their_mean_size": 16.2}}}, {"quantity": "the mean of the two charges' relaxation energies, in eV", "methods_and_checks": ["DFT, in supercells of 120 to 224 sites, with the screened hybrid HSE06, r²SCAN with 1/ε∞ of exact exchange (DD-r²SCAN), the middle-range hybrid HISS and plain r²SCAN. Each has its own band edges and its own curves, along the line between the two charges' minima. A small v is a vacancy. These missed their lab check: 20 in HSE06, mostly in GaN, were too large by 0.17 eV on average (53% of their mean), as an offset and not a factor, though changes within a host were good to 28%."], "members": [{"member": "P_Al in wurtzite AlN", "note": "-1 is never the stable charge.", "HSE06": 0.93, "DD-r²SCAN": 0.98, "HISS": 1.0, "r²SCAN": 0.9}, {"member": "P_Si in β-Si₃N₄", "note": "-2 is never the stable charge. Its own record has further notes. In P_Si(-1), P has left its site. In P_Si(-2), P has left its site. HSE06's, DD-r²SCAN's, HISS's and r²SCAN's rest on an extended curve.", "HSE06": 1.82, "DD-r²SCAN": 2.01, "HISS": 2.09, "r²SCAN": 1.74}, {"member": "P_Si in orthorhombic Si₂N₂O", "note": "-2 is never the stable charge. Its own record has further notes. In P_Si(-1), P has left its site. In P_Si(-2), P has left its site. HSE06's, DD-r²SCAN's, HISS's and r²SCAN's rest on an extended curve.", "HSE06": 2.22, "DD-r²SCAN": 2.48, "HISS": 2.62}, {"member": "P_Si in hafnon, HfSiO₄", "note": "-2 is never the stable charge. Its own record has further notes. In P_Si(-1), P has left its site. HSE06's, DD-r²SCAN's, HISS's and r²SCAN's rest on an extended curve.", "DD-r²SCAN": 2.45}, {"member": "P_Al in α-Al₂O₃", "HSE06": 1.76, "DD-r²SCAN": 1.97, "HISS": 1.98, "r²SCAN": 1.74}]}, {"quantity": "the classical barrier to capturing an electron, in eV, where the level is in the gap and the curves give one under 2.5", "methods_and_checks": ["DFT, in supercells of 120 to 224 sites, with the screened hybrid HSE06, r²SCAN with 1/ε∞ of exact exchange (DD-r²SCAN), the middle-range hybrid HISS and plain r²SCAN. Each has its own band edges and its own curves, along the line between the two charges' minima. A small v is a vacancy. These missed their lab check: half of 16 in HSE06 were 0.12 to 2.3 eV where the measured activation energy is under 0.09, so a high one doesn't show that the real capture is slow."], "members": [{"member": "P_Al in wurtzite AlN", "note": "-1 is never the stable charge.", "HSE06": 0.0, "DD-r²SCAN": 0.08, "HISS": 0.08, "r²SCAN": 0.0}, {"member": "P_Si in β-Si₃N₄", "note": "-2 is never the stable charge. Its own record has further notes. In P_Si(-1), P has left its site. In P_Si(-2), P has left its site. DD-r²SCAN's and HISS's rest on an extended curve.", "DD-r²SCAN": 0.09}, {"member": "P_Si in orthorhombic Si₂N₂O", "note": "-2 is never the stable charge. Its own record has further notes. In P_Si(-1), P has left its site. In P_Si(-2), P has left its site."}, {"member": "P_Si in hafnon, HfSiO₄", "note": "-2 is never the stable charge. Its own record has further notes. In P_Si(-1), P has left its site. HSE06's, DD-r²SCAN's and HISS's rest on an extended curve."}, {"member": "P_Al in α-Al₂O₃", "HSE06": 0.02, "r²SCAN": 0.0}]}]}